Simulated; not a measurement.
{"formula": "CdZn3Se4", "space_group": "P-43m", "property": "barrier to an atom's migration", "of": {"atom": "Se", "mechanism": "interstitial", "path": "the easiest that leads in all three directions"}, "method": {"name": "r²SCAN in a supercell, on paths from nudged elastic bands in the learned potential PET-MAD", "program": "The DFT code, with UPET 0.3.1 and ASE 3.30 for the paths", "known_error": "For insulators' own interstitials we have compared only four barriers with measurements, and plain r²SCAN was 0.2 to 0.4 eV too low for F in three fluorites, and 0.06 for Ag in AgBr."}, "notes": ["The barrier is the least energy, above the lowest form of one isolated interstitial, at which the hops that were found join into one network in three directions. The energy to make the interstitial, its binding to other defects, and zero-point motion are left out.", "The supercell has 64 atoms and repeats every 11.6 Å, with the crystal's lattice held. The supercell is neutral, but its interstitial may pass charge to the crystal's bands, and a real one may be charged.", "The potential's own figures, the hops' lengths, the neighbours at the saddle and the size corrections come from structures that the learned potential PET-MAD relaxed and DFT didn't. The potential was trained on r²SCAN.", "Each energy has its own size correction, for the strain between the defect and its periodic copies, which the potential finds in a cell of 256 atoms.", "For such a defect a potential can be much farther from DFT than for a simple ion in a salt.", "The search follows a limited number of forms and hops, and can miss a lower path.", "Fixed settings of the search for hops, unless a run says otherwise: BFGS relaxes the defect's forms to 0.015 eV/Å or for 150 steps, whichever comes first. Each hop is first relaxed halfway along, in up to 5 of the roomiest ways past the atoms in between. Only hops that may bear on a barrier, and a few more, get a band, by one of those ways. Another way gets one only if its middle lies below that band's top, so a lower way can be missed. A band starts with 5 to 9 images between its ends, and has springs of 1 eV/Å² and the improved tangent. FIRE moves it to 0.3 eV/Å or for 25 steps, and then, with its top image climbing and looser limits for the others, to 0.04 eV/Å or for 80 steps. A band that passes a resting place is split there. A top image that hasn't settled is then moved on its own, by BFGS. A hop is given up if its ends relax to other places, if over 0.12 eV/Å is left on its top image, or if an atom jumps over 2.2 Å between images. In a larger cell BFGS relaxes each form and saddle to 0.01 eV/Å or for 110 steps, with a saddle kept from moving along its band. Any band still running 120 minutes into the search is stopped, and so is any relaxation at 180 minutes.", "Fixed settings of DFT's correction of a hop: it takes up to 10 quasi-Newton steps, which start from the potential's force constants and move no atom over 0.2 Å. They end once the next is predicted to change the energy by under 0.02 eV, or 0.06 after the last that is allowed, and that change is added. A saddle whose first forces reach 0.15 eV/Å (rms) is also tested by a step off it, if any step is left.", "The remaining notes are on the crystal's structure and ground state.", "The gap in r²SCAN is typically 20 to 30% too narrow, by our tests."], "caution": "The crystal's structure or ground state is in some doubt; see the notes after the results.", "values": {"barrier_in_all_three_directions_eV": 0.3, "hops_calculated_in_DFT": [{"between": "form A and form A", "atoms_move_by_Å": [1.66, 1.26, 1.26], "saddle_above_the_lowest_form_eV": 0.12}, {"between": "form A and form A", "length_Å": 1.81, "direction": "along ⟨110⟩", "saddle_above_the_lowest_form_eV": 0.3}], "neighbours_of_the_atom_that_moves_farthest": {"at_the_limiting_saddle": "1 Zn at 2.34 Å, 1 Cd at 2.65 Å and 1 Se at 2.33 Å", "nearest_other_atom_there": "Se at 3.40 Å", "nearest_Zn_there_had_they_not_moved": "1.91 Å"}, "size_correction_in_the_barrier_eV": -0.04, "by_the_learned_potential_alone": {"barrier_in_all_three_directions_eV": 0.3, "energies_along_the_limiting_hop_without_size_correction_eV": [0.0, 0.06, 0.21, 0.34, 0.24, 0.08, 0.02], "limiting_hop_bows_by_Å": 0.5}}, "structure": {"cell": {"a": 5.783}, "sites": [["Cd", "1a", 0, 0, 0], ["Zn", "3c", 0, 0.5, 0.5], ["Se", "4e", 0.2615, 0.2615, 0.2615]], "relaxed_in": "r²SCAN", "starting_structure": "a calculated one from the Materials Project"}, "ground_state": {"method": "r²SCAN", "program": "dft", "energy_above_hull_meV_per_atom": 14, "magnetic_order": "none"}, "notes_on_the_results": {"notes": ["As the potential relaxes it, without DFT, the interstitial can rest in several forms. Form A is a pair of Se atoms 2.41 Å apart, in place of one on a site of Se. Form B, which is 0.31 eV higher, is a pair of Se atoms 2.49 Å apart, in place of one on a site of Se. Form C, which is 0.33 eV higher, is at (0.27, 0.50, 0.50), with 1 Zn at 2.28 Å and 2 Se at 2.54 to 2.60 Å. Form D, which is 0.38 eV higher, is a pair of Se atoms 2.33 Å apart, in place of one on a site of Se.", "For the lowest interstitial, the limiting saddle and the other saddle, DFT's energy is that of a structure which the potential relaxed and DFT didn't, since DFT's forces on it were already small.", "The interstitial and the saddle were both started with a spin, and ended with none.", "On the potential's interstitial and saddle, r²SCAN found forces of 0.05 eV/Å (rms), for which the change from relaxing, under 0.02 eV, was only estimated.", "Of 40 candidate hops, the potential has a finished band for 9. With no correction for the cell's size, it has the limiting hop's top at 0.34 eV. The lowest hops that this calculation left to the potential are one from form B to form C, of 0.86 Å, with its top at 0.37 eV; one from form A to form D, of 1.36 Å, at 0.43 eV; one from form B to form D, of 0.87 Å, at 0.44 eV. Those with no finished band include one from form D to form D, of 1.45 Å along ⟨110⟩, whose roughly relaxed middle lies at 0.55 eV.", "The easiest path, which crosses the crystal along ⟨110⟩, or along a like direction in a separate row, takes 0.12 eV, by a calculation that rests partly on structures which only the potential relaxed.", "In the supercell the potential has 0.26 eV for the saddle that limits its own easiest path, and on the same structures, with no atom moved, a second potential, PET-OMat, has 0.16 eV.", "The remaining notes are on the crystal's structure and ground state.", "Learned potentials relaxed some other structures of this formula and put them higher, and DFT didn't calculate them, so one may still be lower."]}, "run_times": {"this_property": ["The learned potential PET-MAD, relaxations and nudged elastic bands for an interstitial's hops, then single points of the smaller cell in PET-OMat (65 atoms, at least 9 paths, minima and saddles relaxed again with 257 atoms): 8.3 min on 16 vCPUs (AMD EPYC).", "The learned potential PET-MAD, finite-difference Hessian to precondition DFT's steps, 3 runs (65 atoms): 35 to 55 s each on 4 vCPUs, summing to 2.4 min.", "r²SCAN single point, 3 runs (65 atoms, 1 k-point, spin-polarised): 21 to 32 s each on 16 vCPUs (AMD EPYC), summing to 85 s.", "Together these used 2.7 vCPU-hours."]}}